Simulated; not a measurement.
{"formula": "VRhIrZn", "space_group": "F-43m", "property": "Bader charges", "method": {"name": "r²SCAN, with Bader's analysis of the density", "program": "our DFT code", "known_error": "In our tests on over 100 crystals, our DFT code's and VASP's mean charges of an element differed by 0.01 e in the median, and by about 0.3 e at most, in perchlorates, where our DFT code's match a calculation with all the electrons."}, "notes": ["A Bader charge is not an oxidation state: in a salt it's usually smaller, and in an alloy it also counts how the atoms share the space.", "Our own script averages the atoms' charges, and gives any maximum of the density on a bond between two like atoms of a non-metal or metalloid to those atoms.", "Electrons between the atoms, as in an electride, count as an atom's unless the density has a maximum there.", "The values leave out spin–orbit coupling.", "The remaining notes are on the crystal's structure and ground state.", "r²SCAN can give a metal moments that are too large, or that the real one lacks, and can choose the wrong order."], "structure": {"cell": {"a": 6.003}, "sites": [["V", "4a", 0, 0, 0], ["Rh", "4c", 0.25, 0.25, 0.25], ["Ir", "4d", 0.75, 0.75, 0.75], ["Zn", "4b", 0.5, 0.5, 0.5]], "relaxed_in": "r²SCAN", "starting_structure": "a calculated one from the Alexandria database"}, "values": {"mean_charges_e": {"V": 1.32, "Rh": -0.61, "Ir": -1.15, "Zn": 0.44}, "mean_basin_volumes_Å3": {"V": 8.9, "Rh": 16.0, "Ir": 19.0, "Zn": 10.1}}, "ground_state": {"method": "r²SCAN", "program": "our DFT code", "energy_above_hull_meV_per_atom": 78, "magnetic_order": "ferromagnetic"}, "run_times": {"this_property": ["Our DFT code, r²SCAN single point with Bader charges (4 atoms, 16×16×16 k-mesh, spin-polarised): 62 s on 4 vCPUs (Intel Xeon)."]}}